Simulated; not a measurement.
{"formula": "BaPdO3", "space_group": "P6_3cm", "property": "electronic permittivity and Born charges", "method": {"name": "HSE06 perturbation theory, with the ions held, on the structure from r²SCAN", "program": "dft", "known_error": "In our tests of HSE06 on 19 crystals without moments, the electronic permittivity was typically 2% from the measured one, and at worst 35% too low."}, "notes": ["The indices and the reflectance, at normal incidence, hold well below the gap and above the vibrations, and the polarisability is by Clausius and Mossotti's relation. A single permittivity is a mean over directions, and the single index and the reflectance follow from the mean electronic permittivity. The principal indices are listed lowest first, and the birefringence is their spread.", "Tensors have x along a and y in the plane of a and b, and a Born tensor is that of the atom at its site's listed position, with a row for each direction of the field. An element's sites are numbered in the structure's order.", "The structure's stability wasn't tested in HSE06.", "The remaining notes are on the crystal's structure and ground state.", "In our tests on compounds of Rh, Ir, Pd, Pt or Au with oxygen or a halogen, the gap in r²SCAN was typically 30 to 50% narrower than HSE06's, which may itself be too wide."], "structure": {"cell": {"a": 9.858, "c": 5.367}, "sites": [["Ba", "6c", 0.3343, 0, 0], ["Pd", "2a", 0, 0, 0.1353], ["Pd", "4b", "1/3", "2/3", 0.3542], ["O", "6c", 0.1528, 0, 0.3833], ["O", "12d", 0.1809, 0.5138, 0.6063]], "relaxed_in": "r²SCAN", "starting_structure": "a guess, made by putting other elements into another crystal's structure, and relaxing or resizing it with learned potentials"}, "values": {"electronic_permittivity": 5.09, "refractive_index": 2.26, "principal_refractive_indices": [1.982, 1.982, 2.721], "birefringence": 0.739, "reflectance_below_the_gap": 0.149, "electronic_polarisability_Å3_per_formula_unit": 10.4, "electronic_permittivity_tensor": [[3.93, 0, 0], [0, 3.93, 0], [0, 0, 7.41]], "born_charges_e": [{"site": "Ba", "mean": 2.94, "tensor": [[3.14, 0, -0.35], [0, 3.16, 0], [0.02, 0, 2.52]]}, {"site": "Pd1", "mean": 3.09, "tensor": [[1.52, 0, 0], [0, 1.52, 0], [0, 0, 6.24]]}, {"site": "Pd2", "mean": 3.08, "tensor": [[1.48, 0, 0], [0, 1.48, 0], [0, 0, 6.28]]}, {"site": "O1", "mean": -2.01, "tensor": [[-2.08, 0, 0.3], [0, -1.02, 0], [0.21, 0, -2.92]]}, {"site": "O2", "mean": -2.01, "tensor": [[-1.3, -0.44, 0.13], [-0.42, -1.79, 0.22], [0.1, 0.17, -2.93]]}]}, "ground_state": {"method": "r²SCAN", "program": "dft", "energy_above_hull_meV_per_atom": 0, "magnetic_order": "none"}, "run_times": {"this_property": ["HSE06 single point (30 atoms, 16 k-points): 42 s on 16 vCPUs (Intel Xeon).", "HSE06 DFPT permittivity and Born charges with their ground state (30 atoms, 16 k-points, further k-points of its own for the field's response): 2.5 min on 32 vCPUs (Intel Xeon).", "Together these used 91 vCPU-minutes."]}}